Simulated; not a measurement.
{"formula": "SbTeI", "space_group": "C2/m", "property": "relaxed structure and ground state", "method": {"name": "PBE", "program": "dft", "in_general": "The crystal is relaxed with density functional theory in a plane-wave PAW code, using PBE, a GGA functional, with spin. DFT starts from a learned potential's guess (PET-MAD or PET-OMat) where that lies near the starting structure, and from the starting structure too where the guess goes far. A few collinear magnetic orders are tried wherever a moment survives, and the relaxation keeps the starting symmetry unless such an order lowers it. All this is at 0 K, for perfectly ordered crystals, without zero-point energy, spin–orbit coupling, a Hubbard U or long-range dispersion forces.", "caveats": ["Spin–orbit coupling, which is left out, may narrow this gap. In our tests on 207 iodides, pooled over methods from PBE and r²SCAN to hybrids and G₀W₀, it took 0.2 eV off the gap in the median, and up to 0.5.", "It is sometimes given in P-1, a subgroup of this structure's C2/m."]}, "values": {"volume_Å3_per_atom": 39.76, "density_g_per_cm3": 5.24, "formation_energy_eV_per_atom": -0.235, "band_gap_eV": 0.9, "least_direct_gap_eV": 1.09, "magnetic_order": "none"}, "structure": {"cell": {"a": 15.062, "b": 4.302, "c": 9.821, "beta": 131.43}, "sites": [["Sb", "4i", 0.1301, 0, 0.2572], ["Te", "4i", 0.187, 0, 0.5988], ["I", "4i", 0.4301, 0, 0.1355]], "relaxed_in": "PBE", "starting_structure": "a measured one from the Crystallography Open Database", "before_relaxation": {"space_group": "C2/m", "cell": {"a": 13.676, "b": 4.228, "c": 9.194, "beta": 128.59}, "sites": [["Sb", "4i", 0.1342, 0, 0.2534], ["Te", "4i", 0.174, 0, 0.5944], ["I", "4i", 0.4184, 0, 0.1365]]}}, "measured": ["Measured at an unlisted temperature: a = 13.676 Å, b = 4.228 Å, c = 9.194 Å and β = 128.59° (Ibanez et al., Journal of Solid State Chemistry, 1983; COD 1008205). The relaxed volume is 14.8% larger. In the measured cell, the relaxed fractional coordinates put every atom within 0.17 Å of its measured place."], "notes_on_the_results": {"notes": ["Relaxed SbTeI: space group C2/m, 6 atoms in the primitive cell, 39.76 Å³ per atom, 5.24 g/cm³", "Neighbours: Sb has 3 Te (1 at 2.86 and 2 at 3.01 Å) and 2 I at 3.22 Å [SbTe₃I₂ square pyramid]. Te has 3 Sb (1 at 2.86 and 2 at 3.01 Å). I has 2 Sb at 3.22 Å (84° apart). The shortest Sb–Sb distance is 3.83 Å.", "The strongest bonds, judged by their lengths, form chains, and the shortest contact between those is Sb–Sb at 3.83 Å.", "Formation energy: −0.235 eV per atom, from rhombohedral Sb (space group R-3m), trigonal Te (space group P3_121) and solid I₂ (space group Cmce).", "Magnetism: no moments survive from a start with parallel spins.", "Band gap (PBE): 0.90 eV, indirect, from a point near k = (0, 0.11, 0) to the zone-boundary point k = (0, 0, 0.5). The least direct gap is 1.09 eV, at the zone-boundary point k = (1, 0, −0.5). Spin–orbit coupling, which is left out, may narrow this gap. In our tests on 207 iodides, pooled over methods from PBE and r²SCAN to hybrids and G₀W₀, it took 0.2 eV off the gap in the median, and up to 0.5. Here k is in the reciprocal axes of the conventional cell."]}, "run_times": {"this_calculation": ["PBE single point (6 atoms, 48 k-points, spin-polarised): 20 s on 4 vCPUs (Intel Xeon).", "PBE relaxation, 2 runs (6 atoms): 35 s (160 k-points, 6 steps) and 45 s (81 k-points, 14 steps) on 4 vCPUs (AMD EPYC).", "PBE single point with band energies, 2 runs (6 atoms, 120 k-points): 7 s (bands at 39 k-points) and 17 s (bands at 168 k-points) on 4 vCPUs (AMD EPYC).", "Together these used 8.3 vCPU-minutes."]}}